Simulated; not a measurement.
{"formula": "NaMoO(PO4)", "space_group": "C2/c", "property": "magnetic ground state among collinear orders", "method": {"name": "r²SCAN+U (U = 2.7 eV on Mo)", "program": "dft", "known_error": "On oxides and halides with a U in our tests, it told rightly whether a magnet has a net moment or is an antiferromagnet in 158 of 184, missed measured ordered moments by 0.3 μB on average, and gave an order to 10 of 11 that really have none. Its competing phases and elements may have used any of our builds. Put on one zero, their energies agreed within 0.13 meV per atom in nine of ten, but about one magnetic run in fifty ended in another state."}, "notes": ["The moments are spins alone, and a site's is that within a sphere whose radius is about 0.4 of its atom's shortest bond. That holds only a third to three quarters of a 4d or 5d ion's spin.", "A label such as O1 counts that element's sites, in the structure's order.", "The gap in r²SCAN+U may be too narrow, but a U on Mo or W can also open a gap in a crystal that is really a metal."], "caution": "Some of these results are doubtful; see the notes after them.", "structure": {"cell": {"a": 6.71, "b": 8.644, "c": 7.256, "beta": 114.96}, "sites": [["Na", "4e", 0, 0.3313, 0.25], ["Mo", "4a", 0, 0, 0], ["P", "4e", 0, 0.6796, 0.25], ["O", "4e", 0, 0.0668, 0.25], ["O", "8f", 0.1021, 0.2201, 0.6357], ["O", "8f", 0.1754, 0.428, 0.9023]], "relaxed_in": "r²SCAN+U (U = 2.7 eV on Mo)", "starting_structure": "a calculated one from the Alexandria database"}, "values": {"magnetic_order": "antiferromagnetic", "kind_of_order_is_decided_in_this_method": true, "net_moment_μB_per_formula_unit": 0.0, "site_moments_μB": {"Mo": [1.1, -1.1], "O1": [0.13, -0.13]}, "list_of_orders": [{"order": "the ground state's order (spins opposed in none of the Mo–Mo pairs at 3.63 Å and all at 5.47 Å)", "energy_meV_per_magnetic_atom": -2.4}, {"order": "spins opposed in none of the Mo–Mo pairs at 3.63 Å and half at 5.47 Å", "energy_meV_per_magnetic_atom": -1.5}, {"order": "parallel spins", "energy_meV_per_magnetic_atom": 0}, {"order": "spins opposed in half of the Mo–Mo pairs at 3.63 Å and half at 5.47 Å", "energy_meV_per_magnetic_atom": 63}, {"order": "spins opposed in all of the Mo–Mo pairs at 3.63 Å and all at 5.47 Å", "energy_meV_per_magnetic_atom": 157}]}, "ground_state": {"method": "r²SCAN+U", "program": "dft", "energy_above_hull_meV_per_atom": 0}, "notes_on_the_results": {"notes": ["By their coarse meshes of k-points, the list's energies can be several meV off.", "Spins are parallel out to 3.63 Å, and opposed in all of the Mo–Mo pairs at 5.47 Å and in all at 5.73 Å. The spins form alternating (010) layers, 4.3 Å apart. The pairs that O bridges at over 140° are Mo–O–Mo at 3.63 Å (145°), all parallel.", "This is the lowest state found from 11 collinear starts. The list's distances and energies, per Mo, are from rougher runs with fewer k-points, on the structure relaxed from parallel spins. With the full k-points, and relaxed only where that promised a gain, this state lies 2.4 meV per Mo below parallel spins. Relaxing this order promised next to no gain, so its structure is the one to which the parallel start relaxed. The list leaves out further states, from +64 up.", "The electrons with a U may settle in several states, and this is the lowest that a search found in this cell."]}}